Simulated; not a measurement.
{"material": "P2₁3 CoSi(100) on Pm-3m LaCd(100)", "family": "joints between two conductors", "design": {"substrate": "LaCd", "film": "CoSi", "fit": 1}, "method": "One abrupt interface between two stoichiometric slabs in vacuum, at 0 K, with the film strained to the substrate. Indices are on the axes of each space group's standard setting. Each crystal was relaxed beforehand in r²SCAN+rVV10 in VASP. The learned potential PET-MAD ranked its faces and endings, and with D3 chose the arrangement, and but for magnetic metals and some other magnets set the film's thinning and inner displacements and each slab's far face, which DFT holds as they are. r²SCAN+rVV10 in our DFT code (PAW, 480 eV, dipole correction) relaxed up to 6 Å on each side of the interface, and the same atoms of each slab alone, for up to three pairs of endings. The values are those of the pair with the highest work of separation less the cost of its two cuts, which is the potential's less what the bare slabs gain in DFT.", "check_against_measurements": {"summary": "The works were compared with published values for 30 pairs. The 6 pairs of solid elements, whose values rest on estimated surface energies, were 0.27 J/m² off (root mean square), but the 24 of a metal on a carbide, nitride or boride, mostly measured as liquid drops and then raised by 28% (the median by which the solid metals' calculated surface energies exceed their liquids' measured surface tensions), were 1.3 J/m² too high on average, and their differences hardly beat predicting none (1.15 against 1.26 J/m²). The work functions of 41 faces, nearly all of elements, were 0.31 eV off, and 0.11 eV too low on average. Works between other compounds, and the distance, are unchecked. About a fifth of the library was added after this comparison: most of its magnets, ordered alloys and semimetals, every crystal of over 24 atoms, and those with Pr, Nd or a noble gas.", "properties": {"work of separation": {"bar": "missed, with an error in a change of 1.18 J/m², against a bar of 0.45 and 1.44 for predicting no change", "least_change_taken_as_resolved": "1.45 J/m²"}, "contact potential": {"bar": "missed, with an error in a change of 0.41 eV, against a bar of 0.30 and 0.82 for predicting no change", "least_change_taken_as_resolved": "0.45 eV"}}}, "warnings": ["Nothing tests how far the two crystals would react in time, or whether this interface could be grown. Other faces, endings or oxygen contents can give very different values."], "substrate": {"formula": "LaCd", "space_group": "Pm-3m", "lattice_lengths_A": [3.905, 3.905, 3.905], "face": "(100)", "cells_in_the_ending": 1, "outer_planes_before_relaxing": "La, Cd at 2.0 Å", "on_the_relaxed_bare_face": "each element's outermost atom lies at a depth of 0.0 Å for La and 1.7 Å for Cd", "bare_work_function_eV": 2.84}, "film": {"formula": "CoSi", "space_group": "P2_13", "lattice_lengths_A": [4.376, 4.376, 4.376], "face": "(100)", "cells_in_the_ending": 1, "outer_planes_before_relaxing": "CoSi, CoSi at 0.9 Å, CoSi at 2.2 Å", "on_the_relaxed_bare_face": "each element's outermost atom lies at a depth of 0.0 Å for Si and 0.0 Å for Co", "note": "The lattice lengths are the unstrained crystal's, and the bare levels the strained film's.", "bare_work_function_eV": 4.6}, "fit": "4 cells of CoSi(100) on 5 of LaCd(100), with [001] along [012], in 76.3 Å² and 126 atoms; the film is strained by −0.2% and −0.2% in the plane and +0.4% along its normal", "values": {"work_of_separation_J_per_m2": 3.06, "shortest_distance_across_A": 2.6, "contact_potential_eV": 1.76}, "standard_errors": {}, "definitions": {"work_of_separation_J_per_m2": "The energy to part the interface into two relaxed slabs, with the film still strained.", "shortest_distance_across_A": "The shortest distance between an atom of the substrate and one of the film.", "contact_potential_eV": "The film's work function less the substrate's, on the bare faces that join."}, "search": ["the learned potential PET-MAD, with D3's dispersion, relaxed 32 placings of 2 pairs of endings, and has a work of separation of 3.16 J/m² for this one", "LaCd ends, before relaxing and in one cell of its face, in La, Cd at 2.0 Å", "CoSi ends, before relaxing and in one cell of its face, in CoSi, CoSi at 0.9 Å, CoSi at 2.2 Å", "CoSi is chiral, and the search may have laid it in either hand"], "other_endings": ["in the same DFT with LaCd ending in Cd, La at 2.0 Å, which ranks 0.69 J/m² behind: contact potential +0.63 eV and work of separation 2.36 J/m², with a bare work function of 3.97 eV for LaCd and Si–Cd nearest across (its joined cell's furthest atom, of Cd, moved 1.17 Å; less sure, for a slab that may have changed form)"], "bonding": "shortest distance across 2.60 Å (Co–La, the film's atom first); contacts within 1.17 times their covalent radii and 0.7 Å of both atoms' shortest: Co–La 11.8 per nm² at 2.60–3.37 Å, Si–La 15.7 per nm² at 2.90–3.46 Å", "structure": {"cell_A": [[3.905, 7.811, 0.0], [-7.811, 3.905, 0.0], [0.0, 0.0, 38.4]], "symbols": "Cd La Cd La Cd La Cd La Cd La Cd La Cd La Cd La Cd La Cd La Cd La Cd La Cd La Cd La Cd La Co Si Si Co Co Si Si Co Co Si Si Co Co Si Si Co Co Si Si Co Co Si Si Co Co Si Si Co Co Si Si Co Co Si Si Co Co Si Si Co Co Si Si Co Co Si Si Co Co Si Si Co Co Si Si Co Co Si Si Co Co Si Si Co Co Si Si Co Co Si Si Co Co Si Si Co Co Si Si Co Co Si Si Co Co Si Si Co Co Si Si Co Co Si Si Co", "substrate_atoms": 30, "positions_from_the_learned_potential_A": [[-1.95, 5.85, 7.44], [-3.9, 3.9, 9.26], [-1.95, 5.86, 11.22], [-3.85, 4.06, 13.19], [-1.53, 5.69, 15.08], [-4.07, 4.49, 17.12], [-1.95, 9.75, 7.44], [-3.9, 7.8, 9.26], [-1.95, 9.76, 11.22], [-3.89, 7.78, 13.32], [-1.8, 9.97, 15.03], [-3.6, 7.6, 16.66], [-5.85, 5.85, 7.44], [-3.9, 11.71, 9.26], [-5.85, 5.86, 11.22], [3.79, 7.68, 13.18], [-6.16, 5.75, 15.0], [-4.06, 11.08, 17.19], [1.96, 5.85, 7.44], [0.0, 3.9, 9.26], [1.96, 5.86, 11.22], [0.05, 3.85, 12.98], [1.65, 5.76, 15.1], [0.02, 3.56, 17.27], [-1.95, 1.94, 7.44], [0.0, 7.8, 9.26], [-1.95, 1.95, 11.22], [-0.02, 7.91, 13.21], [-1.87, 2.07, 14.99], [0.18, 8.4, 17.25], [2.62, 6.56, 30.89], [-2.87, 10.2, 30.96], [-0.35, 0.72, 30.31], [-3.85, 8.3, 30.08], [-3.66, 10.69, 28.8], [-2.06, 8.91, 28.81], [-4.63, 8.68, 28.0], [-5.06, 3.03, 27.92], [2.59, 6.53, 26.66], [-2.92, 10.26, 26.62], [-0.35, 0.74, 25.81], [-3.83, 8.33, 25.76], [-3.66, 10.69, 24.48], [-2.06, 8.92, 24.43], [-4.61, 8.67, 23.62], [-5.06, 3.03, 23.58], [2.6, 6.52, 22.32], [-2.9, 10.25, 22.24], [-0.36, 0.73, 21.43], [-3.79, 8.34, 21.38], [-3.67, 10.7, 20.15], [-2.11, 8.89, 19.77], [-4.69, 8.73, 19.24], [-5.05, 3.05, 19.23], [0.67, 2.65, 30.89], [-4.82, 6.3, 30.96], [1.6, 4.62, 30.31], [-5.8, 4.39, 30.08], [-5.61, 6.79, 28.8], [-4.01, 5.01, 28.81], [-6.58, 4.77, 28.0], [-3.11, 6.93, 27.92], [0.64, 2.62, 26.66], [-4.87, 6.35, 26.62], [1.6, 4.65, 25.81], [-5.78, 4.42, 25.76], [-5.62, 6.78, 24.48], [-4.01, 5.01, 24.43], [-6.57, 4.76, 23.62], [-3.1, 6.94, 23.57], [0.66, 2.62, 22.33], [-4.85, 6.36, 22.24], [1.62, 4.65, 21.44], [-5.78, 4.43, 21.42], [-5.61, 6.79, 20.13], [-4.03, 5.0, 20.06], [-6.57, 4.87, 19.22], [-3.14, 6.91, 19.18], [-1.28, 8.51, 30.89], [1.04, 8.25, 30.96], [-4.26, 2.67, 30.31], [0.06, 6.34, 30.08], [0.25, 8.74, 28.8], [1.85, 6.96, 28.81], [-0.73, 6.72, 28.0], [-1.16, 1.07, 27.92], [-1.31, 8.48, 26.66], [0.99, 8.3, 26.62], [-4.26, 2.69, 25.81], [0.08, 6.38, 25.76], [0.24, 8.74, 24.48], [1.85, 6.97, 24.43], [-0.72, 6.72, 23.62], [-1.15, 1.08, 23.58], [-1.31, 8.47, 22.33], [1.0, 8.3, 22.25], [-4.27, 2.69, 21.42], [0.09, 6.38, 21.42], [0.19, 8.72, 20.16], [1.82, 6.99, 19.91], [-0.83, 6.61, 19.26], [-1.13, 1.12, 19.25], [-3.23, 4.6, 30.89], [-0.91, 4.34, 30.96], [-2.31, 6.58, 30.31], [-1.89, 2.44, 30.08], [-1.7, 4.83, 28.8], [-0.11, 3.05, 28.81], [-2.68, 2.82, 28.0], [0.8, 4.98, 27.92], [-3.26, 4.58, 26.66], [-0.97, 4.4, 26.62], [-2.31, 6.6, 25.81], [-1.88, 2.47, 25.76], [-1.71, 4.83, 24.48], [-0.11, 3.06, 24.43], [-2.67, 2.81, 23.63], [0.81, 4.99, 23.57], [-3.26, 4.57, 22.33], [-0.96, 4.4, 22.26], [-2.29, 6.6, 21.42], [-1.89, 2.47, 21.45], [-1.74, 4.78, 20.16], [-0.1, 3.04, 20.13], [-2.66, 2.8, 19.21], [0.81, 5.02, 19.3]], "relaxed_positions_A": [[-1.95, 5.85, 7.44], [-3.9, 3.9, 9.26], [-1.95, 5.86, 11.22], [-3.87, 4.0, 13.16], [-1.58, 5.73, 15.02], [-4.04, 4.5, 17.14], [-1.95, 9.75, 7.44], [-3.9, 7.8, 9.26], [-1.95, 9.76, 11.22], [-3.9, 7.81, 13.28], [-1.83, 9.93, 14.99], [-3.6, 7.67, 16.74], [-5.85, 5.85, 7.44], [-3.9, 11.71, 9.26], [-5.85, 5.86, 11.22], [3.79, 7.73, 13.19], [-6.08, 5.82, 14.95], [-4.1, 11.13, 17.2], [1.96, 5.85, 7.44], [0.0, 3.9, 9.26], [1.96, 5.86, 11.22], [0.03, 3.88, 12.97], [1.62, 5.73, 15.08], [0.03, 3.57, 17.3], [-1.95, 1.94, 7.44], [0.0, 7.8, 9.26], [-1.95, 1.95, 11.22], [0.03, 7.89, 13.19], [-1.85, 2.1, 14.99], [0.17, 8.45, 17.29], [2.63, 6.54, 30.95], [-2.86, 10.18, 31.02], [-0.35, 0.7, 30.37], [-3.84, 8.28, 30.14], [-3.65, 10.67, 28.86], [-2.06, 8.9, 28.87], [-4.63, 8.66, 28.06], [-5.06, 3.01, 27.98], [2.6, 6.51, 26.72], [-2.91, 10.24, 26.68], [-0.35, 0.72, 25.87], [-3.83, 8.31, 25.82], [-3.66, 10.67, 24.54], [-2.05, 8.9, 24.5], [-4.61, 8.66, 23.68], [-5.05, 3.02, 23.63], [2.6, 6.51, 22.35], [-2.9, 10.24, 22.28], [-0.36, 0.72, 21.47], [-3.8, 8.32, 21.42], [-3.69, 10.7, 20.17], [-2.1, 8.88, 19.86], [-4.71, 8.74, 19.32], [-5.06, 3.04, 19.26], [0.68, 2.63, 30.95], [-4.82, 6.28, 31.02], [1.6, 4.61, 30.37], [-5.8, 4.37, 30.14], [-5.61, 6.77, 28.86], [-4.01, 4.99, 28.87], [-6.58, 4.75, 28.06], [-3.1, 6.92, 27.98], [0.64, 2.61, 26.72], [-4.87, 6.33, 26.68], [1.6, 4.63, 25.87], [-5.78, 4.41, 25.82], [-5.61, 6.77, 24.54], [-4.01, 5.0, 24.5], [-6.57, 4.74, 23.68], [-3.1, 6.93, 23.62], [0.66, 2.61, 22.36], [-4.85, 6.34, 22.28], [1.61, 4.64, 21.49], [-5.79, 4.4, 21.44], [-5.61, 6.79, 20.17], [-4.03, 4.99, 20.08], [-6.56, 4.86, 19.24], [-3.14, 6.93, 19.22], [-1.28, 8.49, 30.95], [1.04, 8.23, 31.02], [-4.26, 2.65, 30.37], [0.06, 6.33, 30.14], [0.25, 8.72, 28.86], [1.85, 6.94, 28.87], [-0.72, 6.71, 28.06], [-1.15, 1.06, 27.98], [-1.31, 8.47, 26.72], [0.99, 8.29, 26.68], [-4.26, 2.68, 25.87], [0.08, 6.36, 25.82], [0.25, 8.72, 24.54], [1.85, 6.95, 24.5], [-0.71, 6.71, 23.68], [-1.14, 1.07, 23.63], [-1.31, 8.46, 22.36], [1.0, 8.28, 22.3], [-4.27, 2.68, 21.46], [0.07, 6.37, 21.45], [0.2, 8.71, 20.2], [1.81, 6.99, 19.96], [-0.84, 6.63, 19.3], [-1.14, 1.11, 19.27], [-3.23, 4.59, 30.95], [-0.91, 4.33, 31.02], [-2.3, 6.56, 30.37], [-1.89, 2.42, 30.14], [-1.7, 4.82, 28.86], [-0.1, 3.04, 28.87], [-2.68, 2.8, 28.06], [0.8, 4.96, 27.98], [-3.26, 4.56, 26.72], [-0.96, 4.38, 26.68], [-2.3, 6.58, 25.87], [-1.87, 2.45, 25.82], [-1.71, 4.81, 24.54], [-0.1, 3.04, 24.5], [-2.67, 2.8, 23.68], [0.82, 4.97, 23.63], [-3.26, 4.56, 22.35], [-0.96, 4.38, 22.31], [-2.29, 6.59, 21.48], [-1.9, 2.45, 21.47], [-1.74, 4.78, 20.19], [-0.1, 3.03, 20.16], [-2.66, 2.81, 19.26], [0.79, 5.03, 19.32]], "largest_force_eV_per_A": 0.047}, "run_times": ["structure search with the learned potential PET-MAD and D3 (126 atoms): 260 s on 16 vCPUs (AMD EPYC).", "r²SCAN+rVV10 relaxation of a slab in our DFT code, 2 runs (96 to 126 atoms): 211 to 659 s each on 16 vCPUs (Intel Xeon).", "r²SCAN+rVV10 single point of a slab in our DFT code, 2 runs (96 to 126 atoms): 110 to 263 s each on 16 vCPUs (Intel Xeon).", "r²SCAN+rVV10 relaxation of a slab in our DFT code, 3 runs (30 to 126 atoms): 110 to 1,896 s each on 16 vCPUs (Intel Xeon).", "r²SCAN+rVV10 single point of a slab in our DFT code, 3 runs (30 to 126 atoms): 91 to 1,700 s each on 16 vCPUs (AMD EPYC, Intel Xeon)."]}